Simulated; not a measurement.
{"formula": "NH4BAsO4F", "space_group": "Cc", "property": "refractive index and optical absorption", "method": {"name": "r²SCAN+rVV10 by independent particles, moved to HSE06's gap, without excitons, local fields, phonons or spin–orbit coupling", "program": "dft", "known_error": "In our tests on 54 crystals with direct gaps over 1.2 eV, it missed the refractive index measured below the gap by 3% on average, while Abbe numbers were about a quarter too high, and absorption near the edge was often only half the measured."}, "notes": ["Local fields would lower the index and the absorption most for light polarised perpendicular to its layers. In our tests on four layered semiconductors, that index less the one within the layers was 0.2 to 0.6 too high, so a large birefringence may be half the real one, and a small one many times too small or of the wrong sign.", "The onsets share the error of HSE06's gap. In our tests on 19 crystals other than halides to which it gave over 6 eV, HSE06 missed the measured gap, mostly an edge of absorption, by 0.65 eV on average, and was usually too narrow.", "The remaining notes are on the crystal's structure and ground state.", "The gap in r²SCAN+rVV10 is typically 20 to 30% too narrow, by our tests."], "structure": {"cell": {"a": 4.404, "b": 8.079, "c": 12.468, "beta": 90.14}, "sites": [["N", "4a", 0, 0.1487, 0], ["H", "4a", 0.013, 0.2666, 0.032], ["H", "4a", 0.198, 0.0863, 0.0164], ["H", "4a", 0.3227, 0.4144, 0.5357], ["H", "4a", 0.4634, 0.3455, 0.4193], ["B", "4a", 0.3899, 0.3399, 0.8052], ["As", "4a", 0.397, 0.0174, 0.7223], ["O", "4a", 0.0164, 0.4695, 0.0975], ["O", "4a", 0.1179, 0.1286, 0.2226], ["O", "4a", 0.1658, 0.4736, 0.8169], ["O", "4a", 0.2236, 0.1896, 0.7729], ["F", "4a", 0.0249, 0.1777, 0.4064]], "relaxed_in": "r²SCAN+rVV10", "starting_structure": "a calculated one from the Materials Project"}, "values": {"refractive_index_at_long_wavelengths": 1.59, "electronic_permittivity": 2.52, "refractive_index_at_589_nm": 1.6, "refractive_index_at_589_nm_by_polarisation": {"along b": 1.59, "at 12° from a": 1.59, "at 11° from c": 1.62}, "birefringence_at_long_wavelengths": 0.025, "birefringence_at_589_nm": 0.026, "abbe_number": 70, "onset_of_direct_absorption_at_1_per_μm_eV": 7.15, "onset_above_band_gap_eV": 0.28, "onset_of_direct_absorption_at_10_per_μm_eV": 7.67, "direct_absorption_at_589_nm_per_μm": 0, "efficiency_of_an_ideal_solar_cell_0.5_μm_thick_by_direct_absorption_percent": 0.0}, "ground_state": {"method": "r²SCAN+rVV10", "program": "dft", "energy_above_hull_meV_per_atom": 20, "magnetic_order": "none"}, "notes_on_the_results": {"notes": ["Every transition is moved up by 1.37 eV, which makes the least direct gap 6.86 eV, as in HSE06. That is also its band gap.", "The transition across r²SCAN+rVV10's least direct gap, at Γ, is weak: its Kane energy 2|p|²/m is 0.46 eV, as a mean over polarisations. The first transition at that point whose mean Kane energy is 1 eV or more lies 0.34 eV higher.", "Some polarisation reaches 1 per μm at 6.91 eV, and at 7.37 eV all of them do, a spread of 0.46 eV. The first polarisation lies at 29° from a and the last at 21° from c, 82° apart.", "Up to 14 eV, the mean ε₂, smoothed by 0.1 eV, has peaks of 2.0 at 8.5 eV, 1.8 at 9.0 eV, 2.7 at 10.5 eV and 2.4 at 12.8 eV."]}, "run_times": {"this_property": ["HSE06 single point with band energies (24 atoms, 30 k-points, bands at 5 k-points): 29 s on 16 vCPUs (AMD EPYC).", "r²SCAN+rVV10 single point with independent-particle optics (24 atoms, 80 k-points, 40-point k-mesh for the optics, 114 bands, k·p interpolation between the k-points): 20 s on 16 vCPUs (AMD EPYC).", "r²SCAN+rVV10 single point with independent-particle optics (24 atoms, 80 k-points, 1 k-point for the optics, 39 empty bands): 29 s on 16 vCPUs (AMD EPYC).", "Together these used 21 vCPU-minutes."]}}